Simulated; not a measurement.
{"material": "amorphous Y₂O₃", "defect": "interstitial B", "method": "These results are calculated by density functional theory, in the hybrid HSE06 unless a key names another functional. The film is modelled by 6 periodic cells, with no surface, which were chosen from 12 for a low energy and a wide gap. First the learned potential PET-MAD-S 1.6 quenched them from the melt at about 600 K/ps, with springs to keep hot anions from pairing. r²SCAN then aged each by keeping whichever of over 100 local disturbances lowered it, and r²SCAN+rVV10 relaxed it to zero stress. Plain r²SCAN then relaxed its atoms once more. Each site is a random hollow of a cell. The film only relaxes about the defect, and isn't melted or annealed with it, so an impurity that was there during growth may be bonded otherwise. The search can move the defect by a bond or more, and to another place at each charge. Our plane-wave PAW DFT code relaxed each charge at fixed volume and spin, first in r²SCAN (500 eV) from distorted starts and from the neighbouring charges' structures, and then in HSE06 (450 eV) from the best of those, at the k-point (¼, ¼, ¼), with Γ too for the band edges. Spin–orbit coupling and zero-point motion are left out. Charged cells have Kumagai and Oba's correction, and vertical levels that of Gake et al., both in our own code, with the film's dielectric constants from perturbation theory in r²SCAN, at Γ in one to three of its cells.", "known_error": "In our tests, mostly on vacancies, H and main-group guests in oxides and nitrides, a site's thermodynamic level in HSE06 moved by 0.05 eV in VASP at the same structures (root mean square), by 0.2 in a cell four times as large, and by 0.2 with 60% more starts, which moved a mean of six sites by 0.1. Most hardly moved, and a few by 1 eV or more. Those starts moved HSE06's vertical levels by 0.4 eV, and formation energies in both HSE06 and r²SCAN by 0.2, apart from two sites in Si₃N₄. Where we compared them, HSE06's gaps of such cells lay from about 1.5 eV under measured ones (SiO₂ and AlN) to about 1 over (Nb₂O₅), so whether a level near an edge is in a real film's gap isn't settled.", "check_against_measurements": "In HSE06, eleven vertical levels in amorphous oxides were 0.9 eV from measured absorption, photoemission and detrapping energies (root mean square), which misses our bar of 0.6, though an absorption also has the attraction that these leave out. The error in a change was 1.2 eV, against 2.1 for predicting none. HSE06's thermodynamic levels in two silicate glasses failed against redox potentials in melts: under 80% of pairs were in order, and changes were worse than predicting none. A melt compensates each charge and these cells don't, and the errors follow the defect's charge, by about 1 eV for each unit.", "definitions": "A level is the Fermi level at which two relaxed charges are equal in energy, whatever barrier lies between them. A vertical level keeps the atoms of its first charge, and has no attraction between electron and hole. Each method's edges are its own highest filled and lowest empty levels of the same cell with nothing added. They can be tail states, and they and the film's own traps can lie on the miscoordinated atoms that a fast quench leaves. U is the level at which a charge gains an electron less that at which it loses one. It is given only at sites where every carrier is on or beside the defect, and the spin on the B changes in both steps with no bond between anions made or broken, so its mean needn't be the difference of the mean levels. A carrier counts as spread if under about half of it lies in a sphere of 15 atoms' volume. So small a cell can't hold a shallow, hydrogen-like state. A state with no unpaired electron is spin-restricted. Each method has its own state of each charge, which is the lowest that it found, except that one with a spread carrier has to be 0.7 eV lower to count, and one with a carrier trapped elsewhere 0.5 eV. Charges that weren't tried can be lower, as the film itself can trap further carriers. A bond is any contact within 0.45 Å of the covalent radii's sum that no third atom bridges at over 80°. Formation energies have the Fermi level at the method's own valence edge, and exchange atoms with α-rhombohedral B. They leave out what the glass itself gained, where undoing the defect shows a gain. If the B held all the change, its formal valence would be the charge. An atom's spin or share is that in its Voronoi cell.", "charges_tried": ["+3", "+2", "+1"], "site": "2 of 6", "place_angstrom": [5.43, 6.03, 0.8], "the_host_cells_atoms_by_number_of_bonds_in_r2scan": {"O": {"3": 4, "4": 47, "5": 11, "6": 1}, "Y": {"5": 3, "6": 27, "7": 12}}, "structure_before_relaxing_made_from_the_r2scan_host": {"lattice_angstrom": [[11.455, 0.092, 0.089], [0.092, 11.572, -0.126], [0.09, -0.124, 11.455]], "positions_angstrom": {"O1": [4.15, 7.59, 1.45], "O2": [3.32, 0.15, 6.39], "O3": [8.5, 4.75, 6.51], "O4": [3.83, 10.41, 1.2], "O5": [8.92, -0.12, 9.25], "O6": [6.04, 8.79, 7.03], "O7": [9.26, 0.54, 0.74], "O8": [3.21, 8.21, 4.24], "O9": [7.37, 13.41, 3.68], "O10": [1.26, 9.61, 11.35], "O11": [6.5, 11.57, 6.21], "O12": [5.16, 11.05, 3.72], "O13": [8.3, 5.73, 9.24], "O14": [3.01, 2.7, 5.67], "O15": [9.29, 10.28, 6.3], "O16": [1.17, 6.9, 1.52], "O17": [6.45, 7.54, 3.89], "O18": [9.6, 9.3, 11.13], "O19": [0.4, 8.62, 5.49], "O20": [8.01, 2.88, 9.54], "O21": [9.29, 7.41, 6.0], "O22": [3.98, 9.68, 9.86], "O23": [5.86, 2.96, 6.08], "O24": [5.26, 3.22, 8.71], "O25": [3.63, 4.9, 2.21], "O26": [6.92, 2.19, 1.05], "O27": [11.32, 3.53, 6.54], "O28": [2.97, 9.13, 7.36], "O29": [8.6, 8.38, 8.49], "O30": [8.04, 9.95, 3.77], "O31": [5.69, 5.8, 7.68], "O32": [11.65, 6.33, 7.05], "O33": [6.07, 7.44, 9.97], "O34": [3.59, 5.32, 4.93], "O35": [9.76, 6.69, 3.42], "O36": [2.46, 3.6, 8.33], "O37": [0.7, 0.8, 0.2], "O38": [7.3, 8.3, 1.05], "O39": [4.67, 4.47, 11.12], "O40": [4.44, 2.32, 3.11], "O41": [-0.59, 4.27, 9.55], "O42": [10.25, 3.59, 0.99], "O43": [6.17, 0.18, 9.04], "O44": [7.22, 5.12, 11.94], "O45": [0.8, 5.19, 4.1], "O46": [1.7, 10.59, 3.31], "O47": [2.89, 6.92, 9.91], "O48": [2.9, 0.8, 9.14], "O49": [0.15, 7.43, 9.55], "O50": [6.61, 10.89, 0.46], "O51": [6.46, 4.93, 3.2], "O52": [9.55, 3.8, 3.85], "O53": [9.9, 0.8, 3.59], "O54": [0.5, 0.48, 5.97], "O55": [8.9, 1.73, 6.65], "O56": [0.16, 10.06, 8.44], "O57": [1.88, 4.11, 11.0], "O58": [9.65, 6.49, 0.62], "O59": [10.59, 9.57, 2.28], "O60": [4.03, 1.57, 0.29], "O61": [0.95, 2.18, 3.07], "O62": [2.92, 6.2, 7.37], "O63": [-0.2, 1.56, 8.88], "Y64": [9.75, 3.48, 7.99], "Y65": [6.03, 9.42, 4.78], "Y66": [4.6, 6.49, 3.45], "Y67": [7.4, 3.78, 4.8], "Y68": [0.33, 2.67, 10.79], "Y69": [7.76, 6.56, 2.3], "Y70": [6.23, 4.97, 9.73], "Y71": [1.9, -1.37, 5.56], "Y72": [1.86, 8.81, 9.34], "Y73": [5.47, 3.79, 1.54], "Y74": [1.27, 5.49, 8.82], "Y75": [7.63, 10.21, 7.83], "Y76": [5.14, 0.53, 1.92], "Y77": [10.67, 8.26, 7.6], "Y78": [8.28, 7.58, 10.51], "Y79": [7.5, 0.82, 10.76], "Y80": [4.35, 10.89, 8.0], "Y81": [6.79, 1.95, 7.79], "Y82": [10.51, 11.75, 7.42], "Y83": [4.1, 4.32, 6.89], "Y84": [-0.35, 5.28, 2.22], "Y85": [9.95, 8.81, 4.38], "Y86": [8.99, 4.65, -0.48], "Y87": [1.83, 1.78, 7.3], "Y88": [1.93, 6.74, 5.53], "Y89": [11.24, 8.05, 11.92], "Y90": [11.06, 2.31, 4.8], "Y91": [4.47, 7.55, 8.27], "Y92": [2.95, 5.94, 0.39], "Y93": [11.67, 0.2, 2.39], "Y94": [2.51, 8.91, 2.22], "Y95": [10.78, 11.05, 10.46], "Y96": [3.64, 2.83, 10.08], "Y97": [8.29, 11.86, 4.87], "Y98": [7.64, 6.74, 7.28], "Y99": [2.63, 3.6, 3.69], "Y100": [5.28, 8.99, 0.15], "Y101": [8.83, 2.24, 2.2], "Y102": [10.34, 5.51, 5.44], "Y103": [4.73, 1.3, 5.06], "Y104": [2.81, -0.21, 11.18], "Y105": [8.48, 10.14, 1.53], "B106": [5.43, 6.03, 0.8]}}, "gap_in_hse06_ev": 5.22, "gap_in_r2scan_ev": 4.22, "levels": [{"charges": "+3/+2", "above_valence_edge_in_hse06_ev": 3.73, "below_conduction_edge_in_hse06_ev": 1.49, "above_valence_edge_in_r2scan_ev": 2.95, "notes_on_hse06": ["Here a carrier lies mainly on the film's atoms beyond the defect's first neighbours at charge +2, in a trap that the film has anyway or that the defect made."]}, {"charges": "+2/+1", "above_valence_edge_in_hse06_ev": 4.26, "below_conduction_edge_in_hse06_ev": 0.96, "above_valence_edge_in_r2scan_ev": 3.43, "notes_on_hse06": ["Here a carrier lies mainly on the film's atoms beyond the defect's first neighbours at charge +2, in a trap that the film has anyway or that the defect made."]}], "vertical_levels": [{"from_charge": "+1", "to_charge": "+2", "above_valence_edge_in_hse06_ev": 0.84, "below_conduction_edge_in_hse06_ev": 4.38}], "states_in_hse06": [{"charge": "+3", "unpaired_electrons": 0, "lowest_of_the_charges_tried_at_fermi_levels": "below 3.73 eV", "formation_energy_in_r2scan_ev": -6.78, "correction_included_in_hse06_ev": 1.06, "bonds_of_the_added_B": "O at 1.38, O at 1.39, O at 1.41 Å", "other_minima": [{"uncorrected_energy_over_this_in_hse06_ev": 0.2, "unpaired_electrons": 0}], "unpaired_electrons_tried_in_either_method": [0], "starts": {"HSE06": 2, "r²SCAN": 10}, "largest_force_ev_per_angstrom": 0.043, "relaxed_positions_of_atoms_that_moved_over_0.15_angstrom": {"O1": [4.91, 7.15, 1.01], "O2": [3.26, 0.19, 6.53], "O4": [3.87, 10.26, 1.25], "O8": [3.25, 8.01, 4.05], "O9": [7.35, 13.39, 3.41], "O12": [5.0, 10.98, 3.87], "O16": [1.3, 6.96, 1.47], "O20": [7.9, 2.9, 9.32], "O24": [5.18, 3.04, 8.59], "O26": [7.44, 2.96, 0.63], "O33": [5.99, 7.25, 10.31], "O38": [7.37, 8.48, 0.98], "O39": [4.79, 4.4, 11.05], "O42": [10.35, 3.71, 1.03], "O44": [7.0, 5.73, 11.81], "O50": [6.65, 11.15, 0.59], "O60": [4.18, 1.56, 0.37], "Y66": [4.67, 6.35, 3.46], "Y69": [7.77, 6.78, 2.42], "Y70": [6.32, 4.65, 9.52], "Y71": [1.82, -1.3, 5.69], "Y73": [5.42, 3.64, 1.56], "Y76": [5.05, 0.42, 2.12], "Y78": [8.45, 7.57, 10.54], "Y79": [7.55, 0.96, 10.73], "Y81": [6.78, 1.83, 7.67], "Y100": [5.42, 9.33, 0.07], "Y101": [8.95, 2.33, 2.16], "Y103": [4.61, 1.28, 5.15], "Y105": [8.59, 10.26, 1.52], "B106": [5.88, 6.74, 0.11]}}, {"charge": "+2", "unpaired_electrons": 1, "carriers": "some trapped elsewhere in the film", "lowest_of_the_charges_tried_at_fermi_levels": "above 3.73 eV and below 4.26 eV", "formation_energy_in_r2scan_ev": -3.83, "correction_included_in_hse06_ev": 0.55, "bonds_of_the_added_B": "O at 1.38, O at 1.39, O at 1.39 Å", "atoms_with_most_spin": [{"atom": "Y100", "spin": 0.26, "from_the_added_atom_angstrom": 2.7, "bonds": "O at 2.22, O at 2.28, O at 2.30, O at 2.31, O at 2.39, O at 2.52 Å"}, {"atom": "Y75", "spin": 0.18, "from_the_added_atom_angstrom": 5.4, "bonds": "O at 2.18, O at 2.27, O at 2.29, O at 2.35, O at 2.36, O at 2.48 Å"}, {"atom": "Y78", "spin": 0.17, "from_the_added_atom_angstrom": 2.9, "bonds": "O at 2.16, O at 2.24, O at 2.27, O at 2.29, O at 2.45, O at 2.53, O at 2.77 Å"}], "other_minima": [{"uncorrected_energy_over_this_in_hse06_ev": 0.71, "unpaired_electrons": 1, "carriers": "on or beside the defect"}], "unpaired_electrons_tried_in_either_method": [1], "starts": {"HSE06": 3, "r²SCAN": 22}, "largest_force_ev_per_angstrom": 0.036, "relaxed_positions_of_atoms_that_moved_over_0.15_angstrom": {"O1": [4.87, 7.14, 1.07], "O2": [3.25, 0.2, 6.52], "O8": [3.23, 8.01, 4.02], "O9": [7.37, 13.4, 3.47], "O12": [4.98, 10.96, 3.9], "O20": [7.91, 2.93, 9.34], "O24": [5.18, 3.08, 8.59], "O26": [7.41, 2.94, 0.66], "O33": [5.87, 7.12, 10.34], "O38": [7.34, 8.48, 1.03], "O44": [6.95, 5.7, 11.88], "O50": [6.63, 11.2, 0.69], "Y66": [4.66, 6.35, 3.46], "Y69": [7.77, 6.77, 2.42], "Y70": [6.3, 4.69, 9.53], "Y73": [5.42, 3.63, 1.58], "Y76": [4.97, 0.39, 2.13], "Y100": [5.47, 9.34, -0.01], "B106": [5.81, 6.68, 0.16]}}, {"charge": "+1", "unpaired_electrons": 0, "carriers": "on or beside the defect", "lowest_of_the_charges_tried_at_fermi_levels": "above 4.26 eV", "formation_energy_in_r2scan_ev": -0.4, "correction_included_in_hse06_ev": 0.19, "bonds_of_the_added_B": "O at 1.38, O at 1.41, Y at 2.50, Y at 2.71 Å", "other_minima": [{"uncorrected_energy_over_this_in_hse06_ev": 0.18, "unpaired_electrons": 2, "carriers": "some away from the defect"}, {"uncorrected_energy_over_this_in_hse06_ev": 0.22, "unpaired_electrons": 0}], "unpaired_electrons_tried_in_either_method": [0, 2], "starts": {"HSE06": 3, "r²SCAN": 31}, "largest_force_ev_per_angstrom": 0.042, "relaxed_positions_of_atoms_that_moved_over_0.15_angstrom": {"O1": [4.61, 7.86, 1.18], "O2": [3.21, 0.22, 6.48], "O6": [5.66, 9.17, 7.1], "O8": [3.66, 8.12, 4.23], "O9": [7.4, 13.3, 3.44], "O10": [1.06, 9.78, 11.21], "O12": [4.99, 10.99, 3.84], "O16": [1.38, 7.1, 1.49], "O17": [6.45, 7.13, 5.15], "O18": [9.45, 9.23, 11.16], "O20": [7.97, 2.88, 9.36], "O21": [9.42, 7.32, 5.94], "O22": [3.74, 9.89, 9.86], "O24": [5.23, 3.07, 8.67], "O25": [3.82, 5.01, 2.27], "O26": [7.41, 2.84, 0.7], "O29": [8.58, 8.25, 8.34], "O30": [7.91, 9.77, 3.74], "O31": [5.69, 5.78, 7.89], "O33": [6.19, 8.14, 9.73], "O37": [0.58, 0.89, 0.3], "O38": [6.96, 8.36, 1.09], "O42": [10.41, 3.66, 1.0], "O44": [7.34, 5.57, 11.69], "O46": [1.69, 10.38, 3.38], "O48": [2.75, 0.94, 9.25], "O50": [6.59, 11.15, 0.61], "O51": [6.71, 4.83, 3.14], "O55": [8.84, 1.74, 6.49], "O57": [1.96, 4.21, 11.11], "O61": [1.03, 2.01, 3.22], "Y65": [5.8, 9.24, 4.88], "Y66": [4.98, 6.24, 3.82], "Y67": [7.54, 3.59, 4.78], "Y69": [7.95, 6.43, 2.21], "Y70": [6.4, 4.68, 9.63], "Y71": [1.76, -1.3, 5.7], "Y75": [7.52, 10.09, 7.92], "Y76": [4.97, 0.47, 2.09], "Y78": [8.18, 7.52, 10.39], "Y82": [10.36, 11.74, 7.42], "Y84": [-0.17, 5.38, 2.12], "Y92": [3.12, 5.98, 0.37], "Y94": [2.78, 8.87, 2.38], "Y97": [8.19, 11.73, 4.79], "Y98": [7.64, 6.61, 7.02], "Y100": [5.28, 9.54, -0.23], "Y101": [8.98, 2.25, 2.14], "Y104": [2.65, -0.06, 11.21], "B106": [5.87, 7.74, 1.74]}}]}